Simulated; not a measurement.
{"formula": "Cs2Pb3", "space_group": "C2/c", "property": "band gap", "method": {"name": "HSE06, without phonons or spin–orbit coupling, but for the values that name the coupling", "program": "dft", "known_error": "In our tests on 27 semiconductors to which it gave under 1 eV, HSE06 missed the measured gap by 0.2 eV on average."}, "notes": ["HSE06's band edges were sought on its k-mesh, at points where the ground state's bands lie at or near their edges, and where its own levels pointed to a narrower gap. So a place that symmetry doesn't fix is usually taken from those bands, and is only rough.", "The change that spin–orbit coupling makes to the gap is from HSE06 made self-consistent with it.", "Coordinates of k are in the reciprocal axes of the conventional cell."], "structure": {"cell": {"a": 14.138, "b": 8.193, "c": 8.411, "beta": 108.42}, "sites": [["Cs", "8f", 0.1714, 0.0897, 0.1633], ["Pb", "4e", 0, 0.7221, 0.25], ["Pb", "8f", 0.0813, 0.4053, 0.4363]], "relaxed_in": "r²SCAN", "starting_structure": "a calculated one from the Alexandria database"}, "values": {"band_gap_eV": 0.21, "gap_type": "indirect", "valence_top_at": "near k = (0, 0.37, 0)", "conduction_bottom_at": "near k = (1.01, 0, −0.26)", "least_direct_gap_eV": 0.3, "least_direct_gap_at": "near k = (0, 0.37, 0)", "band_gap_with_spin_orbit_eV": 0.18, "least_direct_gap_with_spin_orbit_eV": 0.26}, "ground_state": {"method": "r²SCAN", "program": "dft", "energy_above_hull_meV_per_atom": 40, "band_gap_eV": 0.14, "band_gap_with_spin_orbit_eV": 0.1, "magnetic_order": "none"}, "notes_on_the_results": {"notes": ["The coupling changes the ground state's gap by at most a third, and on average narrows its direct gaps by under a third of the least one, so the bands are taken not to be inverted by it."]}, "run_times": {"this_property": ["HSE06 single point with band energies, 3 runs (10 atoms, 48 k-points, bands at 7 k-points): 29 to 41 s each on 32 vCPUs (Intel Xeon), summing to 1.7 min.", "HSE06 single point with band energies, 6 runs (10 atoms): from 23 s (8 k-points, bands at 7 k-points) to 51 s (3×3×3 k-mesh, bands at 9 k-points) on 16 vCPUs (Intel Xeon), summing to 3.5 min.", "HSE06+SOC single point with band energies, 3 runs (10 atoms, 3×3×3 k-mesh): from 3.5 min (bands at 4 k-points) to 4.4 min (bands at 7 k-points) on 32 vCPUs (Intel Xeon), summing to 12 min.", "Together these used 8.2 vCPU-hours."]}}